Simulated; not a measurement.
{"formula": "HoHg3", "space_group": "P6_3/mmc", "property": "surface energy and work function", "of": {"face": "(1 0 -1 0)", "termination": "2 Hg, with HoHg at 0.95 Å beneath it as cut"}, "method": {"name": "r²SCAN on a slab", "program": "our DFT code", "known_error": "In our r²SCAN tests, work functions were 0.2 eV too low on average and up to 0.7 (37 faces of 16 crystals), and five elements' mean surface energies within 21% of measurement; compounds' are untested."}, "notes": ["The surface stress is rough: in our test on one face of a metal, it went from 0.8 to 1.9 N/m with the mesh and the thickness.", "The cut breaks 24.7 Hg–Hg (3.11 to 3.28 Å) and 12.4 Ho–Hg (3.28 Å) bonds per nm², for the two new faces together.", "The slab is bare and stoichiometric. A learned potential (PET-OMat) chose its cut and starting positions, from which r²SCAN relaxed it. A reconstruction may have been missed, and no other thickness was tried.", "The values leave out spin–orbit coupling.", "The remaining notes are on the crystal's structure and ground state.", "Ho is calculated as trivalent, with its 4f electrons held in the core, so their moment and levels are left out. Its PAW file is pslibrary's, regenerated with an added f projector that was set by agreement with VASP.", "The ground state's values with spin–orbit coupling are our DFT code's without it, plus the changes that VASP finds in r²SCAN, since our DFT code can't add it with our PAW files that hold 4f electrons in the core."], "values": {"surface_energy_J_per_m2": 0.63, "work_function_eV": 4.1, "tensile_surface_stress_averaged_over_directions_N_per_m": 1.3, "outer_atoms_move_out_from_slab_middle_A": {"Hg": -0.02}}, "structure": {"cell": {"a": 6.568, "c": 4.922}, "sites": [["Ho", "2c", "1/3", "2/3", 0.25], ["Hg", "6h", 0.8335, 0.667, 0.25]], "relaxed_in": "r²SCAN", "starting_structure": "a calculated one from the Materials Project", "slab": {"atoms": 24, "thickness_A": 17.1, "surface_cell": {"a": 4.92, "b": 6.57, "gamma": 90.0}}}, "ground_state": {"method": "r²SCAN", "program": "our DFT code", "energy_above_hull_meV_per_atom": 0, "magnetic_order_without_4f_moments": "none"}, "run_times": {"this_property": ["The learned potential PET-OMat, first guess at the structure, which DFT may not use (8 atoms): 14 s on 4 vCPUs (Intel Xeon).", "The learned potential PET-OMat, screening and relaxations of candidate slabs, 3 runs (at most 112 atoms): from 25 s (1 face) to 2.9 min (12 faces) on 16 vCPUs (AMD EPYC), summing to 4.4 min.", "Our DFT code, r²SCAN relaxation in a fixed cell, 2 runs (24 atoms, cell with vacuum): 51 s (36 k-points, 4 steps) and 2.5 min (48 k-points, 5 steps) on 4 vCPUs (Intel Xeon).", "Our DFT code, r²SCAN single point (24 atoms, 99 k-points, cell with vacuum): 37 s on 16 vCPUs (AMD EPYC).", "Our DFT code, r²SCAN single point, 3 runs: from 21 s (8 atoms, 1,134 k-points) to 1.7 min (24 atoms, 81 k-points, cell with vacuum) on 4 vCPUs (Intel Xeon), summing to 3.1 min.", "Our DFT code, r²SCAN relaxation in a fixed cell (24 atoms, 36 k-points, cell with vacuum, 6 steps): 44 s on 16 vCPUs (AMD EPYC).", "Our DFT code, r²SCAN single point (24 atoms, 81 k-points, cell with vacuum): 1.7 min on 16 vCPUs (Intel Xeon).", "Our DFT code, r²SCAN single point (8 atoms, 1,458 k-points): 48 s on 4 vCPUs (Intel Xeon).", "Together these used 2.5 vCPU-hours.", "These runs were for 3 cuts of its faces together."]}}